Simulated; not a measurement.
{"property": "the formation energy and dipole of a step, from a vicinal face", "crystal": "fcc Rh", "terrace": "(100)", "step": "the step along [011]", "vicinal_face": "(11 -1 1)", "PBEsol_sizes_ang": {"terraces' width": 14.68, "step's period": 2.67, "step's height": 1.89}, "series": ["The step along [011] on Rh(100), by the terraces' width", "The step along [011] between (100) terraces, on the (11 -1 1) faces of fcc crystals, by the crystal"], "method": "Plane-wave PAW DFT in VASP 6.6.1, in r²SCAN+rVV10, PBEsol, RPBE and LDA, with the dataset Rh (made for PBE), a cutoff of 400 eV and 0.3 eV of first-order Methfessel–Paxton smearing, from which the energies are extrapolated to none. In rVV10, b is 11.95. PBEsol relaxed the atoms, keeping their symmetry, until no force passed 0.009 eV/Å, with rough real-space projectors and 19 k-points in the whole zone. Each method's energy is a single point on that structure, stretched to the method's own bulk lattice, on 104 k-points in PBEsol and as dense a mesh in the others. Each slab's energy includes a small correction for the truncation of its Ewald sum. The runs have no spin. There is no spin–orbit, zero-point or thermal term. No reconstruction was tried, though some real faces and edges have one.", "definitions": "A vicinal face is a regular staircase of terraces and steps, each one layer high. The step's energy is the face's energy less that of its terraces, for each period or length of step, so it includes the steps' interaction at this spacing. The terraces' part is read from a straight line through the energies of relaxed flat slabs of 4 to 14 layers, whose single points have 1764 k-points, at as many Rh atoms for the area projected on the terrace. That fit, and the mean that gives the terrace's work function, weight the thicker slabs more. The dipole is the fall in the work function from the flat terrace's, times the face's area for each period of step and the vacuum's permittivity, and is positive with its positive end outward. Each slab was cut from the bulk crystal with a centre of inversion, so that its two faces are alike, and no atom is held. Lengths are in Å, and atoms are listed from the outermost in. Neighbours are those within 3.20 Å as cut. An atom's move and the mean change in its distances to them are from the slab as cut. Its d centre is the mean energy of its filled d states, relative to the Fermi level.", "known_errors": "This method missed our check against 13 measured step energies, some of which are free energies at high temperature. r²SCAN+rVV10's median error was 17% (PBEsol 11%, LDA 14%, RPBE 41%), within our mark of 20%, but only 61% of clearly different pairs came in the right order, where we asked for 80%. Its eight values on Cu, Ag, Pt and Pb were all within 20%, and two on TiN(100) within 31%. On Nb(110) it was five times the measured value, whose surface probably held oxygen. Its dipoles were 28% under the measured one on Cu(111), and 76% under on Pt(111). In PBEsol tests, steps' energies on Cu(111), Cu(100), Ru(0001), Mo(110) and Ir(111) stayed within ±1.5% in slabs 16 to 24 Å thick. Al's were up to 17% higher at 18 Å than at 24 Å with a denser k-mesh and wider smearing, and their dipoles were up to 3.5 times as large, or of the other sign. From 24 to 36 Å, four of Al's then stayed within ±3%, though their dipoles still moved by 10 to 28%. One on Ir(110) varied by ±9% from 18 to 30 Å, one on Pb(100) by ±10% from 18 to 24 Å, and one on Pb(111) by ±13% from 18 to 36 Å. On wide terraces of Cu and Ag, a k-mesh 1.7 times as dense each way moved them by 1 to 3%. Relaxing in each method moved those on Cu, Ru, Mo and TiN(100) by at most 0.5%. None of 13 steps found a lower structure when shaken in a cell twice as long.", "step_energy_meV_per_period": {"r²SCAN+rVV10": 223, "PBEsol": 231, "RPBE": 167, "LDA": 247}, "step_energy_meV_per_ang": {"r²SCAN+rVV10": 83.1, "PBEsol": 86.5, "RPBE": 61.3, "LDA": 93.0}, "agreement": "The methods agree on its sign, and their range is 37% of their mean.", "changes_in_PBEsol's_energy_per_period_in_numerical_checks": {"a slab about 13 Å thick in place of 18": "-2 meV (1%)", "a k-mesh about 1.25 times as coarse each way": "+1 meV (0%)", "the two flat slabs of the nearest thicknesses in place of the line through all": "+11 meV (5%)"}, "trial_with_spin": "In r²SCAN+rVV10, on the relaxation's k-mesh and begun with 1 μB on each transition-metal atom, the thinner slab kept up to 0.19 μB on an atom, and changed in energy by -1 meV for each period of step, with its terrace and all that lies beneath.", "vicinal_face's_surface_energy_J_per_m2": {"r²SCAN+rVV10": 3.083, "PBEsol": 2.917, "RPBE": 2.197, "LDA": 3.12}, "vicinal_face's_work_function_eV": {"r²SCAN+rVV10": 5.08, "PBEsol": 5.11, "RPBE": 4.8, "LDA": 5.38}, "step_dipole_debye_per_period": {"r²SCAN+rVV10": 0.119, "PBEsol": 0.108, "RPBE": 0.098, "LDA": 0.105}, "change_in_PBEsol's_dipole_on_the_thinner_slab": "-0.002 debye (2%)", "in_PBEsol": {"missing_neighbours_per_period_beyond_the_terraces'": 1.0, "estimate_from_the_terrace's_energy_and_square_roots_of_neighbour_counts_meV_per_period": 332, "fall_in_the_step's_energy_by_relaxation_meV_per_period": 53, "slab": {"face": "(11 -1 1)", "atoms": {"Rh": 52}, "thickness_in_the_terrace's_layers": 9.5, "cell_ang": [[2.669, 0.0, 0.0], [1.334, 14.798, 0.0], [0.0, 0.0, 29.4]], "upper_face's_atoms_that_lack_neighbours": ["Rh at 2.67 8.27 23.24; 7 neighbours; moved by +0.00 -0.03 -0.14; bonds -1.9%; d centre -2.30 eV", "Rh at 2.67 5.65 22.95; 8 neighbours; moved by +0.00 +0.00 -0.09; bonds -1.2%; d centre -2.40 eV", "Rh at 2.67 3.02 22.63; 8 neighbours; moved by +0.00 +0.01 -0.07; bonds -1.1%; d centre -2.40 eV", "Rh at 2.67 0.36 22.29; 8 neighbours; moved by +0.00 +0.00 -0.07; bonds -1.0%; d centre -2.39 eV", "Rh at 1.33 12.52 21.95; 8 neighbours; moved by +0.00 +0.01 -0.07; bonds -1.3%; d centre -2.43 eV", "Rh at 1.33 9.89 21.72; 10 neighbours; moved by +0.00 +0.03 +0.04; bonds -0.3%; d centre -2.73 eV"]}}, "terrace's_surface_energy_J_per_m2": {"r²SCAN+rVV10": 3.018, "PBEsol": 2.847, "RPBE": 2.15, "LDA": 3.044}, "terrace's_work_function_eV": {"r²SCAN+rVV10": 5.19, "PBEsol": 5.22, "RPBE": 4.89, "LDA": 5.48}, "bulk_lattices_ang": {"r²SCAN+rVV10": {"a": 3.795}, "PBEsol": {"a": 3.774}, "RPBE": {"a": 3.848}, "LDA": {"a": 3.754}}, "run_times": ["r²SCAN+rVV10 fit of a bulk lattice, in VASP (1 atoms): 94 s on 16 vCPUs (AMD EPYC).", "PBEsol fit of a bulk lattice, in VASP (1 atoms): 28 s on 16 vCPUs (Intel Xeon).", "RPBE fit of a bulk lattice, in VASP (1 atoms): 28 s on 16 vCPUs (AMD EPYC).", "LDA fit of a bulk lattice, in VASP (1 atoms): 46 s on 16 vCPUs (AMD EPYC).", "PBEsol relaxation of a slab, in VASP, 2 runs (38 to 52 atoms): 451 to 1,285 s each on 32 vCPUs (AMD EPYC).", "r²SCAN+rVV10 single point of a slab, in VASP, 3 runs (38 to 52 atoms): 350 to 3,390 s each on 32 vCPUs (AMD EPYC).", "PBEsol relaxation of a slab, in VASP, 11 runs (4 to 14 atoms): 57 to 825 s each on 16 vCPUs (AMD EPYC, Intel Xeon).", "r²SCAN+rVV10 single point of a slab, in VASP, 11 runs (4 to 14 atoms): 177 to 1,535 s each on 16 vCPUs (AMD EPYC, Intel Xeon).", "PBEsol single point of a slab, in VASP, 3 runs (38 to 52 atoms): 778 to 2,162 s each on 32 vCPUs (AMD EPYC).", "PBEsol single point of a slab, in VASP, 11 runs (4 to 14 atoms): 65 to 589 s each on 16 vCPUs (AMD EPYC, Intel Xeon).", "RPBE single point of a slab, in VASP (52 atoms): 2,140 s on 32 vCPUs (AMD EPYC).", "RPBE single point of a slab, in VASP, 11 runs (4 to 14 atoms): 51 to 589 s each on 16 vCPUs (AMD EPYC).", "LDA single point of a slab, in VASP (52 atoms): 1,346 s on 32 vCPUs (AMD EPYC).", "LDA single point of a slab, in VASP, 11 runs (4 to 14 atoms): 69 to 646 s each on 16 vCPUs (AMD EPYC, Intel Xeon)."]}